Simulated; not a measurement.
{"formula": "Sc3Sn", "space_group": "Pmmn", "property": "relaxed structure and formation energy", "method": {"name": "r²SCAN", "program": "dft", "known_error": "On alloys and other crystals with few anions or none in our tests, it missed measured formation enthalpies by 0.05 eV per atom and volumes by 1.5% on average. Its competing phases and elements may have used any of our builds. Put on one zero, their energies agreed within 0.13 meV per atom in nine of ten, but about one magnetic run in fifty ended in another state."}, "notes": ["A learned potential took the relaxation's first steps, and DFT finished it. No distortion of lower symmetry was looked for, except any that an order of spins or orbitals brings, so the crystal may be unstable against one.", "The values with spin–orbit coupling rest on a further run, with no atom moved and the spins started along c. All the others leave it out.", "The hull is built from a list of measured and predicted phases of these elements, in the same method. Most of those were relaxed by a learned potential and then loosely by DFT, which in a few left the potential's cell as it was.", "In our tests the cohesive energies of 22 transition metals missed by 0.4 eV per atom on average, and a compound carries its elements' errors in proportion.", "The states at the Fermi level are averaged over about 0.1 eV.", "A label such as Sc1 counts that element's sites, in the structure's order.", "The formation energy is relative to hcp Sc (ferromagnetic in r²SCAN, unlike the real metal; the moments lower that metal by about 40 meV per Sc atom) and grey Sn.", "r²SCAN puts grey tin, the reference for Sn, about 0.1 eV per atom too far below white tin, the metal (against the real difference in Mehl et al., arXiv:2010.07168). So a metal's formation energy can be about 0.1 eV too high for each Sn atom, as our fit to measured intermetallics also finds, with a wide scatter. That changes its energy above the hull only where elemental Sn is a competing phase.", "r²SCAN can give a metal moments that are too large, or that the real one lacks, and can choose the wrong order."], "caution": "Some of these results are doubtful; see the notes after them.", "values": {"formation_energy_eV_per_atom": -0.486, "energy_above_hull_meV_per_atom": 23, "cohesive_energy_eV_per_atom": 4.32, "band_gap_eV": 0.0, "states_at_fermi_level_per_eV_per_atom": 0.43, "unenhanced_sommerfeld_coefficient_mJ_per_K2_per_mol_of_atoms": 1.02, "density_g_per_cm3": 4.62, "volume_Å3_per_atom": 22.77, "magnetic_order": "antiferromagnetic", "kind_of_order_is_decided_in_this_method": true, "net_moment_μB_per_formula_unit": 0.0, "formation_energy_with_spin_orbit_eV_per_atom": -0.486, "band_gap_with_spin_orbit_eV": 0.0, "states_at_fermi_level_with_spin_orbit_per_eV_per_atom": 0.43, "dimensions_of_bonding": 3, "is_polar": false, "nearest_neighbours_Å": {"Sc–Sc": 3.03, "Sc–Sn": 3.08}, "neighbours": {"Sc1": "4 Sn (2 at 3.08 and 2 at 3.09 Å) and 8 Sc (2 at 3.19, 4 at 3.27 and 2 at 3.30 Å) [anticuboctahedron]", "Sc2": "8 Sc at 3.03 to 3.30 Å and 4 Sn (3 at 3.19 and 1 at 3.34 Å) [anticuboctahedron]", "Sn": "12 Sc at 3.08 to 3.34 Å [anticuboctahedron]"}, "lowest_mixture_of_other_formulas": [{"formula": "Sc5Sn3", "space_group": "P6_3/mcm", "share_of_atoms": 0.667, "formation_energy_eV_per_atom": -0.753, "structure_is_from": "the Materials Project"}, {"formula": "Sc", "share_of_atoms": 0.333}], "energy_above_that_mixture_meV_per_atom": 16}, "structure": {"origin_choice": 2, "cell": {"a": 5.163, "b": 6.147, "c": 5.74}, "sites": [["Sc", "2a", 0.25, 0.25, 0.134], ["Sc", "4e", 0.25, 0.0038, 0.6458], ["Sn", "2b", 0.25, 0.75, 0.1608]], "relaxed_in": "r²SCAN", "before_relaxation": {"source": "a calculated one from the Open Quantum Materials Database", "space_group": "Pmmn", "origin_choice": 2, "cell": {"a": 5.098, "b": 6.165, "c": 5.795}, "sites": [["Sc", "2a", 0.25, 0.25, 0.1372], ["Sc", "4e", 0.25, 0.0042, 0.6456], ["Sn", "2b", 0.25, 0.75, 0.1608]]}}, "notes_on_the_results": {"notes": ["The crystal lies 23 meV per atom above another structure of this formula, one from the Materials Project in space group P6_3/mmc. That structure has a formation energy of −0.509 eV per atom and 22.8 Å³ per atom, and is listed with 8 atoms in its primitive cell. On its own mesh of k-points, that structure's gap is zero in r²SCAN."]}, "run_times": {"relaxation_and_ground_state": ["The learned potential PET-MAD, first guess at the structure, which DFT may not use (8 atoms): 15 s on 4 vCPUs (AMD EPYC).", "r²SCAN single point, 20 runs (8 atoms): from 12 s (54 k-points, spin-polarised) to 98 s (180 k-points, spin-polarised, light settings) on 4 vCPUs (Intel Xeon), summing to 14 min.", "r²SCAN single point, 15 runs (spin-polarised): from 9 s to 25 s (both of those: 16 atoms, 90 k-points, light settings) on 16 vCPUs, summing to 3.8 min.", "r²SCAN relaxation, 2 runs (spin-polarised): 28 s (16 atoms, 252 k-points, 5 steps) and 35 s (8 atoms, 192 k-points, 6 steps) on 16 vCPUs.", "r²SCAN single point with band energies (16 atoms, 252 k-points, bands at 133 k-points, spin-polarised): 66 s on 16 vCPUs (Intel Xeon).", "r²SCAN single point with density of states (16 atoms, 64 k-points, 512-point k-mesh for the density of states, spin-polarised): 32 s on 16 vCPUs (AMD EPYC).", "r²SCAN+SOC single point with density of states (16 atoms, 64 k-points, 512-point k-mesh for the density of states): 5.3 min on 16 vCPUs (Intel Xeon).", "Together these used 4.1 vCPU-hours."]}}